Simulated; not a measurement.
{"formula": "MgPd8P2", "space_group": "C2/m", "property": "relaxed structure and formation energy", "method": {"name": "r²SCAN", "program": "dft", "known_error": "On alloys and other crystals with few anions or none in our tests, it missed measured formation enthalpies by 0.05 eV per atom and volumes by 1.5% on average. Its competing phases and elements may have used any of our builds. Put on one zero, their energies agreed within 0.13 meV per atom in nine of ten, but about one magnetic run in fifty ended in another state."}, "notes": ["A learned potential took the relaxation's first steps, and DFT finished it. No distortion of lower symmetry was looked for, except any that an order of spins or orbitals brings, so the crystal may be unstable against one.", "The hull is built from a list of measured and predicted phases of these elements, in the same method. Most of those were relaxed by a learned potential and then loosely by DFT, which in a few left the potential's cell as it was.", "In our tests the cohesive energies of 22 transition metals missed by 0.4 eV per atom on average, and a compound carries its elements' errors in proportion.", "The states at the Fermi level are averaged over about 0.1 eV.", "A label such as Pd1 counts that element's sites, in the structure's order.", "The formation energy is relative to hcp Mg, fcc Pd (ferromagnetic in r²SCAN, unlike the real metal; the moments lower that metal by about 10 meV per Pd atom) and black P (measured enthalpies usually start from red P or else from white P, which lies higher).", "Our list of phases has no other structure of this formula, so none was compared."], "values": {"formation_energy_eV_per_atom": -0.533, "energy_above_hull_meV_per_atom": 39, "cohesive_energy_eV_per_atom": 4.29, "band_gap_eV": 0.0, "states_at_fermi_level_per_eV_per_atom": 0.32, "unenhanced_sommerfeld_coefficient_mJ_per_K2_per_mol_of_atoms": 0.76, "density_g_per_cm3": 9.42, "volume_Å3_per_atom": 15.03, "magnetic_order": "none", "dimensions_of_bonding": 3, "is_polar": false, "nearest_neighbours_Å": {"Pd–P": 2.32, "Mg–Pd": 2.66}, "neighbours": {"Mg": "12 Pd at 2.66 to 2.94 Å [cuboctahedron]", "Pd1": "2 P at 2.32 Å (140° apart), 1 Mg at 2.66 Å and 8 Pd at 2.81 to 3.01 Å", "Pd2": "2 P at 2.36 Å (107° apart), 8 Pd at 2.68 to 3.01 Å and 1 Mg at 2.71 Å", "Pd3": "2 P at 2.43 and 2.48 Å (109° apart), 8 Pd at 2.76 to 2.98 Å and 2 Mg at 2.92 and 2.94 Å", "P": "8 Pd at 2.32 to 2.48 Å [PPd₈ square antiprism]"}, "lowest_mixture_of_other_formulas": [{"formula": "MgPd5P", "space_group": "P4/mmm", "share_of_atoms": 0.636, "formation_energy_eV_per_atom": -0.608, "structure_is_from": "the Materials Project"}, {"formula": "Pd3P", "space_group": "Pnma", "share_of_atoms": 0.364, "formation_energy_eV_per_atom": -0.509, "structure_is_from": "the Materials Project"}], "energy_above_that_mixture_meV_per_atom": 39}, "structure": {"cell": {"a": 7.349, "b": 10.692, "c": 4.351, "beta": 104.65}, "sites": [["Mg", "2a", 0, 0, 0], ["Pd", "4g", 0, 0.2484, 0], ["Pd", "4i", 0.3813, 0, 0.189], ["Pd", "8j", 0.194, 0.1303, 0.587], ["P", "4h", 0, 0.3228, 0.5]], "relaxed_in": "r²SCAN", "before_relaxation": {"source": "a calculated one from the Alexandria database", "space_group": "C2/m", "cell": {"a": 7.395, "b": 10.746, "c": 4.408, "beta": 104.8}, "sites": [["Mg", "2a", 0, 0, 0], ["Pd", "4g", 0, 0.249, 0], ["Pd", "4i", 0.3817, 0, 0.1897], ["Pd", "8j", 0.1945, 0.13, 0.5881], ["P", "4h", 0, 0.3218, 0.5]]}}, "notes_on_the_results": {"notes": ["No lower state came from starting with parallel spins."]}, "run_times": {"relaxation_and_ground_state": ["The learned potential PET-MAD, first guess at the structure, which DFT may not use (11 atoms): 13 s on 4 vCPUs (AMD EPYC).", "r²SCAN single point, 2 runs (11 atoms): 15 s (75 k-points, spin-polarised) and 15 s (200 k-points, light settings) on 4 vCPUs (AMD EPYC).", "r²SCAN single point, 3 runs (11 atoms): from 7 s (200 k-points, spin-polarised, light settings) to 14 s (588 k-points) on 16 vCPUs (AMD EPYC), summing to 31 s.", "r²SCAN relaxation (11 atoms, 224 k-points, 6 steps): 13 s on 16 vCPUs (AMD EPYC).", "r²SCAN single point with band energies (11 atoms, 288 k-points, bands at 382 k-points): 24 s on 16 vCPUs (AMD EPYC).", "Together these used 21 vCPU-minutes."]}}